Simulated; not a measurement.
{"formula": "K2Ag4S3", "space_group": "C2/m", "property": "point defect", "of": {"defect": "Fe on Ag's site", "site": ["Ag", "4i", 0.4868, 0, 0.6223]}, "method": {"name": "r²SCAN supercell at one k-point, searched from several starting structures in PBEsol, corrected for its size, and set against HSE06's band edges", "program": "VASP 6.6.1, with our DFT code for the band edges and the permittivity, and pydefect 0.10.1 for the correction", "known_error": "Twenty-nine levels of Ti to Cu, nearly all in tetrahedral semiconductors, were 0.2 eV from measured ones on average, but both in gaps of over 3.5 eV were 0.8 too high; formation energies were 0.5 eV off for Schottky and Frenkel pairs, nearly all in halides, and a like calculation of neutral oxygen vacancies was 0.8 eV off."}, "notes": ["Only the nearest neighbours are listed, so longer bonds may be left out.", "The remaining notes are on the crystal's structure and ground state.", "r²SCAN puts Cu's and Ag's filled d levels too high, so such a compound's gap is typically 0.6 to 1.1 eV too narrow, and can close."], "caution": "Some of these results are doubtful; see the notes after them.", "structure": {"cell": {"a": 17.573, "b": 4.265, "c": 11.586, "beta": 108.25}, "sites": [["K", "4i", 0.1679, 0, 0.3404], ["K", "4i", 0.3134, 0, 0.1587], ["Ag", "4i", 0.092, 0, 0.0111], ["Ag", "4i", 0.0888, 0, 0.5848], ["Ag", "4i", 0.4777, 0, 0.8677], ["Ag", "4i", 0.4868, 0, 0.6223], ["S", "4i", 0.0332, 0, 0.7753], ["S", "4i", 0.3378, 0, 0.886], ["S", "4i", 0.354, 0, 0.4595]], "relaxed_in": "r²SCAN", "starting_structure": "a measured one from the Crystallography Open Database"}, "values": {"host_band_gap_eV": 0.88, "stable_charges": [2, 1, 0], "further_charges_may_be_stable": true, "transition_levels": [{"charges": "+2/+1", "above_valence_band_eV": 0.44, "below_conduction_band_eV": 0.43}, {"charges": "+1/0", "above_valence_band_eV": null, "below_conduction_band_eV": null}], "formation_energy_with_fermi_level_at_valence_band_top_eV": {"+2": 0.11, "+1": 0.56, "0": null}, "formation_energy_with_fermi_level_in_mid_gap_eV": 0.99, "growth_for_these_energies": {"favours_the_defect": "most", "chemical_potentials_from_elements_at_0_K_eV": {"Fe": -1.12, "Ag": 0.0}, "in_equilibrium_with": ["elemental Ag", "solid KFeS₂ from the Materials Project", "solid K₃Fe₂S₄ from the Materials Project"]}, "unpaired_electrons": {"+2": 5, "+1": 4}, "capture_of_a_carrier": {"charge_before": 1, "captures": "hole", "zero_phonon_line_eV": 0.44, "relaxation_energy_eV": 0.38, "mean_phonon_energy_meV": 22, "huang_rhys_factor": 17.1, "classical_barrier_to_nonradiative_capture_eV": 0.0, "emission_peak_if_radiative_eV": null, "emission_width_at_300_K_eV": null}}, "ground_state": {"method": "r²SCAN", "program": "our DFT code", "energy_above_hull_meV_per_atom": 0, "magnetic_order": "none"}, "notes_on_the_results": {"notes": ["Charges from +3 to −1 were calculated, in a supercell of 54 atoms whose images lie 10.9 Å apart. There, at one mean-value k-point, away from Γ, VASP relaxed 31 defect structures with PBEsol, and then, with r²SCAN, the best at each charge that the defect held. A relaxation stops, often at its first step in the second functional, once it is predicted to gain under 4 meV more in the first or 8 meV in the second, and that gain is counted. One that runs out of steps may have up to 50 meV left. The size correction (after Kumagai and Oba) uses a static permittivity of 8 to 22 by axis, from our DFT code's perturbation theory with r²SCAN. That functional gives this crystal a direct gap of only 0.38 eV, so the permittivity is a rough one, from a coarse k-mesh that avoids the points of high symmetry. Of three sites it is on the one that is lowest at a charge of +1, by 0.08 and 0.12 eV in PBEsol. Its other charges were started only there, and on another site its levels may differ. Of the four sites that Ag has, only three were calculated.", "Aligned by the mean electrostatic potential, HSE06's valence-band top lies 0.42 eV below r²SCAN's, and its conduction-band bottom 0.09 eV above r²SCAN's, whose gap is 0.37 eV with the supercell's settings. Unless it is said below, a deep level stays put while those edges move, so its depth changes by that edge's shift.", "The level (+1/0) isn't given: a further electron may well be held like the one before it, but this method can't show how deeply. It isn't known whether the defect can turn negative.", "At a charge of +1, with four unpaired electrons and 89% of the atoms' spin on one Fe, it has 4 S at 2.30 to 2.54 Å and 4 Ag at 2.81 to 3.05 Å, where Ag had 3 S at 2.50 to 2.73 Å and 4 Ag at 2.90 to 3.01 Å, and lies 0.4 Å off the site. At a charge of +2, with five unpaired electrons and 79% of the atoms' spin on one Fe, it has 4 S at 2.27 to 2.37 Å and 4 Ag at 2.86 to 3.14 Å, where Ag had 3 S at 2.50 to 2.73 Å and 4 Ag at 2.90 to 3.01 Å, and lies 0.5 Å off the site, and 2 S atoms have moved 0.6 to 0.7 Å towards the defect's site.", "At a charge of +1 the defect can capture a hole from the valence-band top, which frees 0.44 eV. The atoms then move, by 4.0 amu^½ Å in mass-weighted distance, and give 0.38 eV to phonons, so the emission peaks at 0.07 eV. Of that relaxation, 0.18 eV is the correction for the cell's size, mostly for the ions' polarisation beyond it. The motion and its forces are only those within the cell. By the forces that set off that motion, the phonons' mean energy is 22 meV, and so the Huang–Rhys factor is 17. That makes the band 0.22 eV wide at half its height in the cold, and 0.34 eV at 300 K. The two states' parabolas cross 0.00 eV up, which is the classical barrier to capture without light. Any error in HSE06's gap passes into these energies. Stiff modes rule the phonons' mean energy, so the Huang–Rhys factor is a lower bound. This isn't the light of a transition within Fe's own d or f shells, which wasn't calculated. By these energies so much of what the capture frees goes to phonons that it would hardly give light, so its peak and width are only for information. In our tests in GaN, this method's emission peaks were 0.15 to 0.9 eV too low.", "Where Fe has a partly filled d or f shell, its levels are less sure, since r²SCAN misplaces such a shell. At a charge of −1 a state with four unpaired electrons lay lowest in PBEsol, but had some of its charge in a band. So the one that was kept, with two unpaired electrons, may be an excited state, and that charge more stable than it seems.", "These further numbers aren't settled. A state at a charge of 0 isn't counted, since some of the charge is in a band. If it is counted, then by r²SCAN's own states, at +3, +2, +1, 0 and −1, (+1/0) lies 0.15 eV inside the conduction band. A carrier in a wide orbital is counted from its band edge there, and moves with it from r²SCAN to HSE06. The energy of so spread an electron depends on the cell. At its one k-point, the perfect crystal's lowest empty level lies 0.33 eV above the conduction-band bottom.", "These numbers aren't settled, and are only for information. With the Fermi level at the valence-band top, the formation energy came out at 1.41 eV or less at a charge of 0. A bound isn't a run's energy, but that of the next charge with a weakly bound carrier added.", "With the Fermi level at the valence-band top, the formation energy is 2.96 eV at a charge of −1. By these runs that charge is never stable, and in a larger cell the defect may not keep it."]}, "run_times": {"this_property": ["Our DFT code, r²SCAN single point (18 atoms, 36 k-points): 22 s on 4 vCPUs (Intel Xeon).", "Our DFT code, HSE06 single point, 2 runs (18 atoms, 60 k-points): 3.1 to 3.4 min each on 32 vCPUs (Intel Xeon).", "Our DFT code, r²SCAN single point with band energies (18 atoms, 60 k-points, bands at 4 k-points): 51 s on 4 vCPUs (Intel Xeon).", "Our DFT code, r²SCAN DFPT permittivity and Born charges with their ground state (18 atoms, 25 k-points): 9.2 min on 16 vCPUs (Intel Xeon).", "Our DFT code, r²SCAN DFPT Γ-point phonons with their ground state (18 atoms, 25 k-points): 14 min on 16 vCPUs (AMD EPYC).", "pydefect, finite-size charge corrections, 33 runs: 1 to 4 s each on 4 vCPUs, summing to 79 s.", "Its runs, timed or not, include those on the perfect crystal, and any on an element, but not those behind its hull of competing phases."]}}